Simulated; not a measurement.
{"formula": "C8H6N6NiZn", "space_group": "C2/c", "property": "dielectric response", "method": {"name": "r²SCAN perturbation theory for the field, and r²SCAN+rVV10 finite displacements for the vibrations, at 0 K", "program": "dft", "known_error": "In our tests against measurements, in r²SCAN, electronic permittivities under 5, in transition metals' compounds, were typically 10% off (4 crystals), but no tested crystal was molecular or hydrogen-bonded."}, "notes": ["Harmonic stretches of bonds to H lie several per cent above the real ones.", "The indices and the reflectance, at normal incidence, hold well below the gap and above the vibrations, and the polarisability is by Clausius and Mossotti's relation. A single permittivity is a mean over directions, and the single index and the reflectance follow from the mean electronic permittivity. The principal indices are listed lowest first, and the birefringence is their spread.", "Tensors have x along a and y in the plane of a and b, and a Born tensor is that of the atom at its site's listed position, with a row for each direction of the field. An element's sites are numbered in the structure's order.", "The listed frequencies are harmonic, at Γ and transverse, with each degenerate set given once. Stability away from Γ wasn't calculated.", "The remaining notes are on the crystal's structure and ground state.", "The gap in r²SCAN+rVV10 is typically 20 to 30% too narrow, by our tests."], "caution": "Some of these results are doubtful; see the notes after them.", "values": {"static_permittivity": null, "electronic_permittivity": 2.58, "ionic_permittivity": null, "refractive_index": 1.6, "principal_refractive_indices": [1.542, 1.588, 1.682], "birefringence": 0.141, "reflectance_below_the_gap": 0.054, "electronic_polarisability_Å3_per_formula_unit": 23.4, "static_permittivity_tensor": null, "electronic_permittivity_tensor": [[2.65, 0, -0.15], [0, 2.38, 0], [-0.15, 0, 2.7]], "born_charges_e": [{"site": "Zn", "mean": 2.43, "tensor": [[2.62, 0, -0.05], [0, 1.99, 0], [-0.08, 0, 2.67]]}, {"site": "Ni", "mean": -0.37, "tensor": [[-0.75, -0.68, 0.37], [-0.82, 0.44, -0.58], [0.22, -0.5, -0.81]]}, {"site": "C1", "mean": -0.03, "tensor": [[0.04, -0.04, 0.05], [0, 0.06, 0.11], [0.06, 0.11, -0.18]]}, {"site": "C2", "mean": 0.24, "tensor": [[0.14, 0, -0.16], [0, 0.14, -0.24], [-0.11, -0.15, 0.44]]}, {"site": "C3", "mean": 0.56, "tensor": [[0.63, 0.44, 0.23], [0.45, 0.39, 0.42], [0.25, 0.43, 0.66]]}, {"site": "C4", "mean": 0.58, "tensor": [[0.89, 0.12, -0.57], [0.26, 0.1, 0.03], [-0.54, 0.13, 0.76]]}, {"site": "N1", "mean": -1.06, "tensor": [[-1.05, -0.5, -0.47], [-0.45, -0.98, -0.49], [-0.46, -0.57, -1.16]]}, {"site": "N2", "mean": -1.04, "tensor": [[-1.39, -0.15, 0.69], [-0.27, -0.55, 0.22], [0.7, 0.12, -1.18]]}, {"site": "N3", "mean": -0.61, "tensor": [[-0.54, -0.08, 0.01], [-0.11, -0.7, -0.03], [-0.01, -0.04, -0.58]]}, {"site": "H1", "mean": 0.11, "tensor": [[0.1, 0.07, 0.04], [0.04, 0.13, 0.03], [0.04, 0.01, 0.1]]}, {"site": "H2", "mean": 0.11, "tensor": [[0.06, -0.05, 0.01], [-0.04, 0.14, 0.01], [-0.02, -0.01, 0.13]]}, {"site": "H3", "mean": 0.11, "tensor": [[0.18, -0.02, 0.01], [-0.02, 0.06, -0.01], [0.01, 0, 0.08]]}], "infrared_active_frequencies_cm-1": [8, 30, 38, 44, 57, 64, 76, 76, 77, 81, 90, 95, 109, 114, 129, 133, 134, 143, 198, 202, 209, 215, 231, 248, 268, 313, 395, 395, 396, 396, 429, 432, 472, 476, 478, 481, 489, 491, 598, 600, 606, 611, 936, 936, 1040, 1040, 1044, 1046, 1384, 1384, 1434, 1436, 1438, 1439, 2215, 2217, 2220, 2230, 2299, 2300, 3031, 3032, 3112, 3112, 3119, 3119], "permittivity_that_each_adds": null, "other_optical_frequencies_cm-1": [39, 43, 59, 61, 63, 74, 78, 89, 93, 97, 98, 104, 108, 109, 116, 121, 146, 171, 183, 190, 217, 219, 237, 338, 347, 349, 354, 361, 363, 396, 396, 399, 400, 518, 518, 549, 549, 566, 580, 936, 936, 1039, 1040, 1044, 1046, 1382, 1383, 1435, 1436, 1437, 1440, 2230, 2233, 2262, 2264, 2297, 2297, 3032, 3032, 3113, 3113, 3119, 3119], "highest_polar_longitudinal_frequency_cm-1": 3119}, "structure": {"cell": {"a": 12.521, "b": 7.524, "c": 12.266, "beta": 100.28}, "sites": [["Zn", "4e", 0, 0.143, 0.25], ["Ni", "4c", 0.25, 0.25, 0], ["C", "8f", 0.1248, 0.2916, 0.6108], ["C", "8f", 0.1319, 0.3609, 0.5026], ["C", "8f", 0.1544, 0.111, 0.9078], ["C", "8f", 0.159, 0.2453, 0.1006], ["N", "8f", 0.0946, 0.019, 0.8508], ["N", "8f", 0.0992, 0.2417, 0.1626], ["N", "8f", 0.138, 0.419, 0.4166], ["H", "8f", 0.0533, 0.3463, 0.6384], ["H", "8f", 0.1975, 0.3284, 0.6696], ["H", "8f", 0.1191, 0.147, 0.6073]], "relaxed_in": "r²SCAN+rVV10", "starting_structure": "a measured one from the Crystallography Open Database"}, "ground_state": {"method": "r²SCAN+rVV10", "program": "dft", "energy_above_hull_meV_per_atom": 272, "magnetic_order": "none"}, "notes_on_the_results": {"notes": ["The static permittivity is too unsure to count as a result. A polar vibration, at 8 cm⁻¹, is too near zero to tell whether the crystal would distort, since for such a vibration a real frequency under 60 cm⁻¹ can't be told from an imaginary one. As calculated, the static permittivity would be 46.4 along b, and from 3.83 to 8.16 in the plane of a and c, with a mean of 19.5. The polar vibrations' mean frequency, weighted by what each adds and taken over inverse squares, is only roughly 9 cm⁻¹.", "The lowest optical vibration's kinetic energy is 51% C, 29% N and 18% H, and the highest one's 91% H.", "The structure's symmetry forbids piezoelectricity.", "The remaining notes are on the crystal's structure and ground state.", "Its volume ends 7% smaller than in the measured structure from which it began."]}, "run_times": {"this_property": ["r²SCAN+rVV10 finite-difference Γ-point phonons with their ground state (44 atoms, 18 k-points): 8.5 min on 16 vCPUs (Intel Xeon).", "r²SCAN DFPT permittivity and Born charges with their ground state (44 atoms, 18 k-points, further k-points of its own for the field's response): 29 s on 16 vCPUs (Intel Xeon).", "Together these used 2.4 vCPU-hours."]}}